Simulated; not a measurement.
{"formula": "Pt6AlSn", "space_group": "P4/mmm", "property": "orbital make-up of the electronic states", "method": {"name": "r²SCAN, with Löwdin's projections of the states", "program": "our DFT code", "known_error": "In our tests on 61 crystals, our DFT code and VASP agreed within 0.05 eV on a centre and 1 point on a share nine times in ten, but another choice of orbitals often changes a share by 10 to 60% of itself, and typically moves a centre by 0.1 eV, or by 0.3 for an early metal's d and 0.7 for a metal's p."}, "notes": ["Our DFT code projects the states on free atoms' orbitals, made orthogonal by Löwdin's method, and our own script averages over energy, so counts and shares are approximate.", "A shell's centre is the mean energy of the middle 80% of its filled states, over all its element's atoms, and its marks are the means around their 10% and 90% points. Its count includes its share of the bonds, so a formally empty shell has one too.", "Energies are from the Fermi level, and states are counted down to −12 eV, or −17 for Al 3p, Sn 5s and Sn 5p. A shell may have gaps between its marks, so its centre is a mean and needn't be a level. Weight in a distant band can pull a mark far out, and the centre too.", "Densities of states are of both spins, and are converged to about 5%, except beside narrow peaks and in dips. Those at the Fermi level are averaged over about 0.1 eV, so beside a steep edge they take in its tail.", "The rest of the states lies in shells that aren't named, such as most elements' outer s, or in no orbital, as between the atoms. Most metals' empty p shells aren't projected on, so their neighbours' counts and shares take in part of that weight.", "These states are calculated without spin–orbit coupling, which would split Pt 5d and Sn 5p."], "values": {"filled_shells": {"Pt 5d": {"electrons_per_atom": 9.0, "centre_eV": -3.5, "lower_mark_eV": -6.0, "upper_mark_eV": -1.2}, "Al 3p": {"electrons_per_atom": 2.1, "centre_eV": -5.1, "lower_mark_eV": -7.9, "upper_mark_eV": -1.9}, "Sn 5s": {"electrons_per_atom": 1.5, "centre_eV": -7.89, "lower_mark_eV": -10.8, "upper_mark_eV": -1.0}, "Sn 5p": {"electrons_per_atom": 2.5, "centre_eV": -5.26, "lower_mark_eV": -7.8, "upper_mark_eV": -1.8}}, "states_at_the_fermi_level_per_eV_per_atom": 0.48, "mean_states_per_eV_per_atom_in_ranges_from_the_fermi_level": {"−1.5 to 0 eV": 0.77, "−0.3 to 0 eV": 0.61, "0 to 0.3 eV": 0.36, "0 to 1.5 eV": 0.32}, "shares_at_the_fermi_level_percent": {"Pt 5d": 96, "the rest": 3}, "states_at_the_fermi_level_per_eV_per_atom_of_its_element": {"Pt 5d": 0.62, "Al 3p": 0.011, "Sn 5s": 0.002, "Sn 5p": 0.016}}, "structure": {"cell": {"a": 3.955, "c": 7.932}, "sites": [["Pt", "1a", 0, 0, 0], ["Pt", "1b", 0, 0, 0.5], ["Pt", "4i", 0, 0.5, 0.2383], ["Al", "1c", 0.5, 0.5, 0], ["Sn", "1d", 0.5, 0.5, 0.5]], "relaxed_in": "r²SCAN", "starting_structure": "a calculated one from the Alexandria database"}, "ground_state": {"method": "r²SCAN", "program": "our DFT code", "energy_above_hull_meV_per_atom": 1, "magnetic_order": "none"}, "notes_on_the_results": {"notes": ["Within 1.5 eV of the Fermi level the density of states, per eV and atom and averaged over about 0.1 eV, is highest (1.17) at −1.20 eV. Within 1.5 eV of the Fermi level it is lowest (0.11) at +0.55 eV."]}, "run_times": {"this_property": ["Our DFT code, r²SCAN single point with density of states (8 atoms, 405 k-points, 2,601-point k-mesh for the density of states): 11 s on 16 vCPUs (AMD EPYC)."]}}